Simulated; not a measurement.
{"formula": "KNaTl2I4", "space_group": "P2/m", "property": "spin–orbit splittings at the band edges", "method": {"name": "r²SCAN with spin–orbit coupling", "program": "dft", "known_error": "In our tests on 11 semiconductors with no atom heavier than tellurium, r²SCAN's split-off energies were typically 5% under the measured ones (in Carrier and Wei, arXiv:cond-mat/0403409), while its gaps are usually too narrow, and its spin splittings have had only one test against measurement (Sakano et al., arXiv:1205.3005)."}, "notes": ["The bands, and so the gap, were made self-consistent with spin–orbit coupling, with no atom moved.", "The crystal has an inversion, which with time reversal keeps every level twofold, so no band's spins are split.", "Coordinates of k are in the reciprocal axes of the conventional cell.", "The remaining notes are on the crystal's structure and ground state.", "Without spin–orbit coupling, the gap in r²SCAN+rVV10 of a halide of Tl or Pb is typically about 10% too narrow.", "With spin–orbit coupling a gap in r²SCAN+rVV10 is usually too narrow, so it needn't be nearer the real one than the gap without."], "values": {"r²SCAN_gap_without_the_coupling_eV": 3.18, "r²SCAN_gap_with_the_coupling_eV": 2.83, "valence_top_at": "zone-boundary point k = (0, 0, 0.5)", "conduction_bottom_at": "zone-boundary point k = (0.5, 0.5, −0.5)", "valence_spin_splitting_meV": 0, "valence_spin_splitting_coefficient_α_eV_Å": 0, "conduction_spin_splitting_meV": 0, "conduction_spin_splitting_coefficient_α_eV_Å": 0}, "structure": {"cell": {"a": 8.343, "b": 4.799, "c": 8.482, "beta": 108.97}, "sites": [["K", "1a", 0, 0, 0], ["Na", "1e", 0.5, 0.5, 0], ["Tl", "1f", 0, 0.5, 0.5], ["Tl", "1g", 0.5, 0, 0.5], ["I", "2m", 0.2665, 0, 0.7678], ["I", "2n", 0.2579, 0.5, 0.239]], "relaxed_in": "r²SCAN+rVV10", "starting_structure": "a calculated one from the Alexandria database"}, "ground_state": {"method": "r²SCAN+rVV10", "program": "dft", "energy_above_hull_meV_per_atom": 26, "magnetic_order": "none"}, "notes_on_the_results": {"notes": ["Without the coupling, neither edge is a threefold level that lies clear of the other bands, so no split-off energy is given."]}, "run_times": {"this_property": ["r²SCAN single point, 2 runs (8 atoms): 8 s (32 k-points) and 12 s (120 k-points) on 4 vCPUs (Intel Xeon).", "r²SCAN single point with band energies (8 atoms, 32 k-points, bands at 90 k-points): 16 s on 16 vCPUs (AMD EPYC).", "r²SCAN single point with band energies (8 atoms, 32 k-points, bands at 44 k-points): 15 s on 4 vCPUs (Intel Xeon).", "r²SCAN+SOC single point with band energies (8 atoms, 32 k-points, with a search for the band edges over many further k-points): 19 s on 16 vCPUs (Intel Xeon).", "Together these used 12 vCPU-minutes."]}}